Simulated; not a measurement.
{"formula": "ThSc4Mg3", "space_group": "P4/mmm", "property": "plasma frequency and Fermi velocity", "method": {"name": "r²SCAN", "program": "The DFT code and BoltzTraP2 26.3.1", "known_error": "In our tests on 28 metals, its plasma frequencies missed the measured ones by 13% in the median and were mostly too high, most of all in the magnets Fe and FeSn, at 1.7 and 2.6 times the measured."}, "notes": ["BoltzTraP2 interpolated the bands from 1708 irreducible k-points. The sums over the Fermi surface are at 300 K, without spin–orbit coupling. The plasma frequency is Drude's, unscreened. All electrons are taken to have one mean free path λ, which isn't calculated. Correlations that make electrons heavier are left out.", "These are the figures of the magnetic order that is given, and can change much with that order."], "caution": "The crystal's structure or ground state is in some doubt; see the notes after the results.", "values": {"plasma_frequency_eV": 3.13, "rms_fermi_velocity_1e5_m_per_s": 3.05, "resistivity_times_mean_free_path_1e-16_ohm_m2": 16.6, "lowest_plasma_frequency_eV": 2.76, "highest_plasma_frequency_eV": 3.29, "resistivity_times_mean_free_path_along_best_axis_1e-16_ohm_m2": 15.5, "resistivity_times_mean_free_path_along_worst_axis_1e-16_ohm_m2": 19.4, "spin_polarisation_of_current_percent": 4}, "structure": {"cell": {"a": 3.55, "c": 15.569}, "sites": [["Th", "1a", 0, 0, 0], ["Sc", "2h", 0.5, 0.5, 0.1434], ["Sc", "2h", 0.5, 0.5, 0.3832], ["Mg", "1b", 0, 0, 0.5], ["Mg", "2g", 0, 0, 0.2631]], "relaxed_in": "r²SCAN", "starting_structure": "a calculated one from the Alexandria database"}, "ground_state": {"method": "r²SCAN", "program": "dft", "energy_above_hull_meV_per_atom": 2, "magnetic_order": "ferromagnetic", "kind_of_order_is_decided_in_this_method": false}, "notes_on_the_results": {"notes": ["The plasma frequency is 3.29 eV in the ab plane and 2.76 along c, with a root mean square of 3.13.", "The resistivity times λ is 15.5 × 10⁻¹⁶ Ω m² in the ab plane and 19.4 along c, with a harmonic mean of 16.6.", "The mean plasma frequency is 2.26 eV for the majority spin and 2.16 eV for the minority spin, which add in squares. In these sums the two spins have 0.54 and 0.45 states per eV and atom, with root-mean-square velocities of 2.98 and 3.12 × 10⁵ m/s. With one relaxation time, the current's spin polarisation is 4%, in favour of the majority spin.", "The remaining notes are on the crystal's structure and ground state.", "The magnetic order is undecided, since the lowest states are too close to rank with confidence. DFT often gives a metal weak moments that the real one lacks, so this one's may not be real."]}, "run_times": {"this_property": ["r²SCAN single point with band energies, 10 runs (8 atoms, 484 k-points, spin-polarised): from 21 s (bands at 56 k-points) to 86 s (bands at 854 k-points) on 16 vCPUs (Intel Xeon), summing to 5.8 min.", "BoltzTraP2, band interpolation and Boltzmann transport, 5 runs (8 atoms, 16 bands): from 4 s (56 irreducible k-points) to 23 s (1,708 irreducible k-points) on 4 vCPUs (Intel Xeon), summing to 44 s.", "Together these used 96 vCPU-minutes."]}}